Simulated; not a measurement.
{"formula": "BaBe2Ge2O7", "space_group": "Pmn2_1", "property": "refractive index and optical absorption", "method": {"name": "r²SCAN by independent particles, moved to HSE06's gap, without excitons, local fields, phonons or spin–orbit coupling", "program": "dft", "known_error": "In our tests on 54 crystals with direct gaps over 1.2 eV, it missed the refractive index measured below the gap by 3% on average, while Abbe numbers were about a quarter too high, and absorption near the edge was often only half the measured."}, "notes": ["The onsets share the error of HSE06's gap. In our tests on 19 crystals other than halides to which it gave over 6 eV, HSE06 missed the measured gap, mostly an edge of absorption, by 0.65 eV on average, and was usually too narrow.", "The remaining notes are on the crystal's structure and ground state.", "The gap in r²SCAN is typically 20 to 30% too narrow, by our tests."], "structure": {"cell": {"a": 11.877, "b": 5.061, "c": 4.728}, "sites": [["Ba", "2a", 0, 0.1841, 0], ["Be", "4b", 0.2495, 0.1652, 0.486], ["Ge", "4b", 0.1324, 0.6669, 0.4733], ["O", "2a", 0, 0.7961, 0.5852], ["O", "4b", 0.1361, 0.3325, 0.5512], ["O", "4b", 0.1359, 0.7153, 0.1094], ["O", "4b", 0.2334, 0.8707, 0.6377]], "relaxed_in": "r²SCAN", "starting_structure": "a guess, made by putting other elements into another crystal's structure, and relaxing or resizing it with learned potentials"}, "values": {"refractive_index_at_long_wavelengths": 1.75, "electronic_permittivity": 3.05, "refractive_index_at_589_nm": 1.76, "refractive_index_at_589_nm_by_polarisation": {"along a": 1.75, "along b": 1.78, "along c": 1.76}, "birefringence_at_long_wavelengths": 0.03, "birefringence_at_589_nm": 0.031, "abbe_number": 59, "onset_of_direct_absorption_at_1_per_μm_eV": 6.32, "onset_above_band_gap_eV": 0.24, "onset_of_direct_absorption_at_10_per_μm_eV": 6.84, "direct_absorption_at_589_nm_per_μm": 0, "efficiency_of_an_ideal_solar_cell_0.5_μm_thick_by_direct_absorption_percent": 0.0}, "ground_state": {"method": "r²SCAN", "program": "dft", "energy_above_hull_meV_per_atom": 0, "magnetic_order": "none"}, "notes_on_the_results": {"notes": ["Every transition is moved up by 1.12 eV, which makes the least direct gap 6.29 eV, as in HSE06. The band gap in HSE06 is 6.08 eV, and without phonons nothing is absorbed between the two.", "The transition across r²SCAN's least direct gap, at Γ, is allowed: its Kane energy 2|p|²/m is 4.83 eV, as a mean over polarisations (5.6 along a, 0.00 along b and 8.9 along c). That is summed over the 3 transitions within about 0.03 eV of the lowest. Another strong transition lies only 0.04 eV higher, and isn't counted.", "The polarisations' onsets lie close together: their spread, from where one reaches 1 per μm to where all do, is 0.02 eV.", "Up to 13 eV, the mean ε₂, smoothed by 0.1 eV, has peaks of 2.7 at 8.4 eV, 3.3 at 9.7 eV and 2.9 at 11.4 eV."]}, "run_times": {"this_property": ["HSE06 single point with band energies (24 atoms, 18 k-points, bands at 7 k-points): 19 s on 16 vCPUs (AMD EPYC).", "r²SCAN single point with independent-particle optics (24 atoms, 60 k-points, 30-point k-mesh for the optics, 159 bands, k·p interpolation between the k-points): 68 s on 4 vCPUs (AMD EPYC).", "r²SCAN single point with independent-particle optics (24 atoms, 60 k-points, 1 k-point for the optics, 53 empty bands): 37 s on 4 vCPUs (AMD EPYC).", "Together these used 12 vCPU-minutes."]}}